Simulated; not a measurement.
{"formula": "BaMo6Se8", "space_group": "R-3", "property": "Bader charges", "method": {"name": "r²SCAN, with Bader's analysis of the density", "program": "our DFT code", "known_error": "In our tests on over 100 crystals, our DFT code's and VASP's mean charges of an element differed by 0.01 e in the median, and by about 0.3 e at most, in perchlorates, where our DFT code's match a calculation with all the electrons."}, "notes": ["Sites are numbered by element in the order of the structure's list, and are given only where an element's atoms differ by 0.05 e or more.", "A Bader charge is not an oxidation state: in a salt it's usually smaller, and in an alloy it also counts how the atoms share the space.", "Our own script averages the atoms' charges, and gives any maximum of the density on a bond between two like atoms of a non-metal or metalloid to those atoms.", "Electrons between the atoms, as in an electride, count as an atom's unless the density has a maximum there."], "structure": {"cell": {"a": 9.724, "c": 12.381}, "sites": [["Ba", "3a", 0, 0, 0], ["Mo", "18f", 0.0101, 0.1625, 0.4112], ["Se", "6c", 0, 0, 0.2508], ["Se", "18f", 0.0113, 0.3695, 0.2499]], "relaxed_in": "r²SCAN", "starting_structure": "a calculated one from the Alexandria database"}, "values": {"mean_charges_e": {"Ba": 1.5, "Mo": 0.85, "Se": -0.83}, "charges_of_unlike_sites_e": {"Se1": -0.73, "Se2": -0.86}, "mean_basin_volumes_Å3": {"Ba": 26.6, "Mo": 14.4, "Se": 28.1}}, "ground_state": {"method": "r²SCAN", "program": "our DFT code", "energy_above_hull_meV_per_atom": 8, "magnetic_order": "none"}, "notes_on_the_results": {"notes": ["The remaining notes are on the crystal's structure and ground state.", "The ground state's Fermi level lies about 0.2 eV below a gap of about 1.2 eV, with 2 holes between them for every 15 atoms."]}, "run_times": {"this_property": ["Our DFT code, r²SCAN single point with Bader charges (15 atoms, 250 k-points): 12 s on 16 vCPUs (AMD EPYC)."]}}